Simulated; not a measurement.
{"formula": "ThRu2", "space_group": "Fd-3m", "property": "surface energy and work function", "of": {"face": "(1 1 0)", "terminations": ["Ru, with ThRu at 1.34 Å beneath it as cut", "ThRu, with Ru at 1.34 Å beneath it as cut"]}, "method": {"name": "r²SCAN on a slab", "program": "dft"}, "notes": ["The cut breaks 33.8 Th–Ru (3.16 to 3.19 Å), 14.5 Ru–Ru (2.69 to 2.71 Å) and 4.8 Th–Th (3.30 Å) bonds per nm², for the two new faces together.", "The slab's two sides differ, so its energy and stress are their means, and any pair of numbers is in the order of the terminations.", "The slab is bare and stoichiometric. A learned potential (PET-OMat) chose its cut and starting positions, from which r²SCAN relaxed it, with its middle held.", "The values leave out spin–orbit coupling.", "The remaining notes are on the crystal's structure and ground state.", "The magnetic orders were compared without spin–orbit coupling, which is strong on Ru, and can change which is lowest."], "caution": "Some of these results are doubtful; see the notes after them.", "structure": {"origin_choice": 2, "cell": {"a": 7.638}, "sites": [["Th", "8a", 0.125, 0.125, 0.125], ["Ru", "16d", 0.5, 0.5, 0.5]], "relaxed_in": "r²SCAN", "starting_structure": "a measured one from the Crystallography Open Database", "slab": {"atoms": 48, "thickness_A": 10.8, "surface_cell": {"a": 9.41, "b": 9.32, "gamma": 109.3}}}, "values": {"mean_surface_energy_J_per_m2": null, "work_function_eV": null}, "ground_state": {"method": "r²SCAN", "program": "dft", "energy_above_hull_meV_per_atom": 59, "magnetic_order": "ferrimagnetic", "kind_of_order_is_decided_in_this_method": false}, "notes_on_the_results": {"notes": ["The slab, or the cell that it's set against, may not have kept the crystal's state of spins and orbitals. So its figures are unreliable, and none is given as a value.", "The remaining notes are on the crystal's structure and ground state.", "The magnetic order is undecided, since the lowest states are too close to rank with confidence. DFT often gives a metal weak moments that the real one lacks, so this one's may not be real.", "In its magnetic order, a distortion strains the crystal by up to 0.8%, which is averaged out in the structure that is given."], "on_the_method": {"known_error": "None applies, since it gives no value."}}, "run_times": {"this_property": ["The learned potential PET-OMat, first guess at the structure, which DFT may not use (12 atoms): 7 s on 4 vCPUs (Intel Xeon).", "The learned potential PET-OMat, screening and relaxations of candidate slabs, 3 runs (at most 96 atoms): from 77 s (1 face) to 6.8 min (7 faces) on 16 vCPUs (AMD EPYC), summing to 9.8 min.", "r²SCAN relaxation in a fixed cell, 6 runs (spin-polarised, cell with vacuum): from 4.1 min (24 atoms, 49 k-points, 5 steps) to 85 min (48 atoms, 28 k-points, 22 steps) on 16 vCPUs, summing to 2.4 h.", "r²SCAN relaxation in a fixed cell, 4 runs (spin-polarised, cell with vacuum): from 22 s (36 atoms, 28 k-points, 8 steps) to 1.7 min (72 atoms, 16 k-points, 23 steps) on one H100 GPU, summing to 3.9 min.", "r²SCAN single point, 7 runs: from 2.1 min (12 atoms, 968 k-points, spin-polarised) to 11 min (48 atoms, 66 k-points, spin-polarised, cell with vacuum) on 16 vCPUs, summing to 40 min.", "r²SCAN single point, 4 runs (spin-polarised): from 10 s (12 atoms, 935 k-points) to 23 s (48 atoms, 66 k-points, cell with vacuum) on one H100 GPU, summing to 69 s.", "r²SCAN single point, 2 runs: 5.0 min (24 atoms, 510 k-points) and 11 min (12 atoms, 900 k-points, spin-polarised) on 4 vCPUs.", "Together these used 52 vCPU-hours and 5.1 min of an H100.", "These runs were for 7 cuts of its faces together."]}}